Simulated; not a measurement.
{"formula": "BaPd2Sn5", "space_group": "Immm", "property": "Mössbauer parameters", "of": {"nucleus": "119Sn"}, "method": {"name": "r²SCAN", "program": "dft", "known_error": "In our tests its isomer shifts missed 27 measured ones by 0.12 mm/s on average, and its splittings were typically a quarter off, and too large for tin(II)."}, "notes": ["The parameters are for atoms at rest. Velocities are for the γ ray of 23.87 keV. The splitting has the sign of eQVzz, for the excited level's tabulated quadrupole moment Q of −132 mb (Stone, IAEA, INDC(NDS)-0833, 2021). A site's number counts its element's sites in the structure's order.", "The isomer shift is against CaSnO₃ or SnO₂, from the density at the nucleus by a straight line that is fitted to the measured shifts of 27 sites. How well it ranks similar crystals hasn't been tested.", "Spin–orbit coupling is left out, which can move the gradients at and beside Sn. In our tests it moved some heavy elements' by next to nothing, and Bi's in Bi₂Se₃ by over half."], "structure": {"cell": {"a": 4.511, "b": 7.717, "c": 11.967}, "sites": [["Ba", "2a", 0, 0, 0], ["Pd", "4j", 0.5, 0, 0.2789], ["Sn", "2d", 0.5, 0, 0.5], ["Sn", "8l", 0, 0.2032, 0.3446]], "relaxed_in": "r²SCAN", "starting_structure": "a calculated one from the Alexandria database"}, "values": {"sites": {"Sn1": {"isomer_shift_mm_per_s": 2.49, "quadrupole_splitting_mm_per_s": -1.27, "Vzz_1e21_V_per_m2": 14.0, "asymmetry": 0.76, "Vzz_axis": "along a"}, "Sn2": {"isomer_shift_mm_per_s": 2.33, "quadrupole_splitting_mm_per_s": 0.65, "Vzz_1e21_V_per_m2": -7.29, "asymmetry": 0.7, "Vzz_axis": "at 39° to its shortest bond (to Pd)"}}, "mean_isomer_shift_mm_per_s": 2.36}, "ground_state": {"method": "r²SCAN", "program": "dft", "energy_above_hull_meV_per_atom": 119, "magnetic_order": "none"}, "notes_on_the_results": {"notes": ["By Löwdin's projections, Sn1's valence shell holds 1.55 s and 2.41 p electrons, of which the p orbital along the axis of Vzz holds 0.71 electrons, and the two across it 0.85 each on average; Sn2's valence shell holds 1.51 s and 2.57 p electrons, of which the p orbital along the axis of Vzz holds 0.91 electrons, and the two across it 0.83 each on average. These counts move charge from anions to cations, so they compare only between sites with like neighbours, and to about 0.03 electron. In our tests an imbalance of under 0.2 electron followed the gradient poorly. In a few test crystals an s electron was worth about +3.6 mm/s of shift, and a p electron −0.4."]}, "run_times": {"this_property": ["r²SCAN single point with electric field gradients, 2 runs (8 atoms): 16 s (1,080 k-points) and 30 s (1,944 k-points) on 16 vCPUs (Intel Xeon).", "r²SCAN single point (8 atoms, 540 k-points): 61 s on 4 vCPUs (Intel Xeon).", "Together these used 16 vCPU-minutes."]}}